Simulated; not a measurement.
{"formula": "Ba2ScP2", "space_group": "Ibam", "property": "relaxed structure and formation energy", "method": {"name": "r²SCAN+rVV10", "program": "dft"}, "notes": ["A learned potential took the relaxation's first steps, and DFT finished it. No distortion of lower symmetry was looked for, except any that an order of spins or orbitals brings, so the crystal may be unstable against one.", "The hull is built from a list of measured and predicted phases of these elements, in the same method. Most of those were relaxed by a learned potential and then loosely by DFT, which in a few left the potential's cell as it was.", "In our tests the cohesive energies of 22 transition metals missed by 0.4 eV per atom on average, and a compound carries its elements' errors in proportion.", "The states at the Fermi level are averaged over about 0.1 eV.", "Our list of phases has no other structure of this formula, so none was compared."], "structure": {"cell": {"a": 7.065, "b": 13, "c": 6.546}, "sites": [["Ba", "8j", 0.1632, 0.3524, 0], ["Sc", "4a", 0, 0, 0.25], ["P", "8j", 0.2073, 0.1059, 0]], "relaxed_in": "r²SCAN+rVV10", "before_relaxation": {"source": "a calculated one from the Alexandria database", "space_group": "Ibam", "cell": {"a": 7.18, "b": 13.048, "c": 6.585}, "sites": [["Ba", "8j", 0.1618, 0.3521, 0], ["Sc", "4a", 0, 0, 0.25], ["P", "8j", 0.2083, 0.1044, 0]]}}, "values": {"formation_energy_eV_per_atom": -1.291, "energy_above_hull_meV_per_atom": 33, "cohesive_energy_eV_per_atom": 4.44, "band_gap_eV": 0.0, "states_at_fermi_level_per_eV_per_atom": 0.69, "unenhanced_sommerfeld_coefficient_mJ_per_K2_per_mol_of_atoms": 1.64, "density_g_per_cm3": 4.21, "volume_Å3_per_atom": 30.06, "magnetic_order": "none", "dimensions_of_bonding": 3, "is_polar": false, "nearest_neighbours_Å": {"Sc–P": 2.59, "Ba–P": 3.22}, "neighbours": {"Ba": "5 P at 3.22 to 3.44 Å [BaP₅ square pyramid; 1 more P at 3.88 Å]", "Sc": "4 P at 2.59 Å and 2 Sc at 3.27 Å [ScP₄ tetrahedron, angles 102 to 116°]", "P": "2 Sc at 2.59 Å (78° apart) and 5 Ba at 3.22 to 3.44 Å"}, "shortest_distances_of_other_pairs_Å": {"Ba–Sc": 3.47}, "lowest_mixture_of_other_formulas": [{"formula": "Ba5P3", "space_group": "P6_3/mcm", "share_of_atoms": 0.4, "formation_energy_eV_per_atom": -1.191, "structure_is_by_analogy": true}, {"formula": "Ba3ScP3", "space_group": "Pnma", "share_of_atoms": 0.35, "formation_energy_eV_per_atom": -1.392, "structure_is_by_analogy": true}, {"formula": "Sc3P2", "space_group": "Pnma", "share_of_atoms": 0.25, "formation_energy_eV_per_atom": -1.442, "structure_is_from": "the Materials Project"}], "energy_above_that_mixture_meV_per_atom": 33}, "notes_on_the_results": {"notes": ["Through its 5 P, Ba shares edges with 7 Ba and 2 Sc, and corners with 6 Ba (Ba–P–Ba 86 to 170°) and 6 Sc. Through its 4 P, Sc shares edges with 4 Ba and 2 Sc, and corners with 12 Ba.", "The formation energy is relative to bcc Ba, hcp Sc (ferromagnetic in r²SCAN+rVV10, unlike the real metal; the moments lower that metal by about 40 meV per Sc atom) and black P (measured enthalpies usually start from red P or else from white P, which lies higher).", "No lower state came from starting with parallel or opposed spins. The first, coarse run had moments, which died in the relaxation."], "on_the_method": {"known_error": "On compounds with a large volume per atom in our tests, it missed measured formation enthalpies by 0.06 eV per atom and volumes by 1.7% on average. Its competing phases and elements may have used any of our builds. Put on one zero, their energies agreed within 0.13 meV per atom in nine of ten, but about one magnetic run in fifty ended in another state."}}, "run_times": {"relaxation_and_ground_state": ["The learned potential PET-MAD, first guess at the structure, which DFT may not use (10 atoms): 11 s on 4 vCPUs (Intel Xeon).", "r²SCAN+rVV10 single point, 3 runs (10 atoms): from 8 s (135 k-points, light settings) to 14 s (32 k-points, spin-polarised) on 4 vCPUs (AMD EPYC), summing to 32 s.", "r²SCAN+rVV10 single point, 8 runs: from 9 s (10 atoms, 135 k-points, spin-polarised, light settings) to 17 s (20 atoms, 64 k-points, spin-polarised, light settings) on 16 vCPUs (AMD EPYC), summing to 96 s.", "r²SCAN+rVV10 relaxation, 2 runs (10 atoms, 135 k-points, spin-polarised, 6 steps): 21 to 24 s each on 16 vCPUs (AMD EPYC).", "r²SCAN+rVV10 single point with band energies (10 atoms, 147 k-points, bands at 141 k-points): 13 s on 16 vCPUs (AMD EPYC).", "Together these used 44 vCPU-minutes."]}}